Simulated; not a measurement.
{"material": "amorphous Al₃₂Y₃₀Hf₂₉Sc₉ oxide", "family": "amorphous high-κ oxides", "design": {"base": "Al", "second": "Y", "second_percent": 30, "third": "Sc", "third_percent": 9, "fourth": "Hf", "fourth_percent": 29, "nitrogen": 0}, "nominal_atomic_percent": {"Al": 12.1, "Hf": 10.96, "O": 62.19, "Sc": 3.4, "Y": 11.34}, "method": "One cell of this glass, which learned potentials quenched from the melt and DFT then relaxed. One cell's values scatter about the glass's. Springs kept the hot anions from pairing. So fast a quench leaves more disorder than a real glass has, and the composition may really crystallise or unmix. VASP then calculated the cells in r²SCAN+rVV10 at one k-point, without spin. A cell counts as relaxed if no force is over 0.15 eV/Å. A learned potential proposes how the ions follow a strain or a field, and directions in which it slides are pinned. That can leave one cell's modulus a fifth too high. The moduli are Voigt's averages, an upper bound. Neighbours are counted within 1.32 times the cation's usual distance to its three nearest anions, and their means are over the cations. The mean bond length averages each kind of bond's median. The formation energy is from the elements' crystals and molecules, whose runs had their own cutoff and k-meshes, with no correction. The electrons' responses are plain r²SCAN's. The spectrum is of independent electrons on a finer mesh, with the empty bands raised by HSE06's shift. Tauc's line is fitted where α is 30,000 to 200,000 per cm, and no gap is given where it ends well below the cells' lowest transitions. The index is at 633 nm, from ε∞ in a finite field, with that spectrum's dispersion.", "check_against_measurements": {"summary": "Against measurements on dense films and bulk glasses of oxides and oxynitrides, this method's mean error, and its root-mean-square error in a change, were: density 1% low and 5% (45 cases); Young's modulus 18% low and 21% (29 cases); index 1% high and 3% (34 cases); dielectric constant κ 3% low and 37% (76 cases); Tauc gap 13% low and 23% (31 cases, and 1 with no value). Over amorphous materials of all sorts, they were 1% high and 2% for 50 bond lengths, and 1% high and 13% for 53 coordination numbers. No formation energy or thermal conductivity was compared.", "properties": {"density": {"bar": "met", "least_change_taken_as_resolved": "12%"}, "Young's modulus": {"bar": "missed, with an error in a change of 21% (23% among films), against a bar of 11% and 64% for predicting no change", "least_change_taken_as_resolved": "26%"}, "refractive index": {"bar": "missed, with an error in a change of 4.1% among films, against a bar of 3.5% and 19% for predicting no change", "least_change_taken_as_resolved": "7%"}, "dielectric constant κ": {"bar": "missed, with an error in a change of 37% (45% among films), against a bar of 15% and 90% for predicting no change", "least_change_taken_as_resolved": "57%"}, "Tauc gap": {"bar": "missed, with an error in a change of 23%, against a bar of 9% and 39% for predicting no change", "least_change_taken_as_resolved": "26%"}, "mean bond length": {"bar": "missed, with an error in a change of 2.7% among films, against a bar of 2% and 22% for predicting no change", "least_change_taken_as_resolved": "4%"}, "mean coordination number": {"bar": "missed, with an error in a change of 13% (15% among films), against a bar of 10% and 69% for predicting no change", "least_change_taken_as_resolved": "17%"}}}, "atoms_in_the_cell": {"Al": 12, "Hf": 11, "O": 61, "Sc": 3, "Y": 11}, "density_g_per_cm3": 6.027, "youngs_modulus_gpa": 131.725, "mean_coordination": 5.946, "mean_bond_length_angstrom": 2.118, "formation_energy_ev_per_atom": -3.609, "static_dielectric_constant": 18.533, "refractive_index": 1.947, "tauc_gap_ev": 5.738, "bulk_modulus_gpa": 112.289, "shear_modulus_gpa": 50.489, "electronic_dielectric_constant": 3.695, "hse06_gap_between_levels_at_gamma_ev": 5.667, "failures": [], "structure_from_the_learned_potential": {"cubic_cell_side_angstrom": 10.664, "positions_angstrom": {"Al": [[9.915, 6.318, 6.96], [4.465, 2.798, 6.16], [8.926, 9.596, 6.816], [7.285, 5.315, 2.845], [1.003, 5.519, 3.384], [2.989, 0.1, 7.799], [0.343, 3.523, 0.024], [9.94, 5.75, 1.331], [10.094, 0.3, 4.367], [5.251, 6.976, 1.866], [6.505, 1.709, 7.693], [7.004, 5.092, 5.836]], "Hf": [[1.861, 5.059, 7.848], [4.905, 5.03, 8.436], [2.744, 5.361, 0.613], [8.994, 3.893, 8.509], [7.413, 6.671, 9.756], [6.531, 2.954, 10.411], [2.956, 10.564, 4.953], [5.822, 8.841, 7.571], [9.533, 7.463, 4.32], [7.865, 10.559, 9.786], [3.014, 8.334, 9.964]], "O": [[3.336, 3.715, 7.615], [3.6, 1.211, 6.487], [5.732, 6.923, 8.452], [0.811, 3.872, 4.0], [9.077, 4.898, 2.683], [3.297, 9.564, 0.831], [5.316, 2.576, 8.694], [9.133, 7.041, 0.426], [5.09, 1.874, 0.69], [5.423, 5.487, 2.807], [10.578, 4.523, 7.128], [0.438, 6.306, 5.014], [6.911, 9.939, 3.464], [9.488, 10.199, 8.391], [0.728, 6.828, 7.939], [3.58, 0.802, 3.271], [4.004, 9.4, 8.473], [7.831, 2.12, 8.781], [8.667, 6.014, 5.682], [6.7, 9.796, 0.56], [7.868, 1.549, 0.443], [9.196, 1.797, 3.818], [6.968, 4.675, 9.239], [4.735, 9.258, 5.831], [3.195, 3.52, 1.589], [9.422, 4.359, 0.066], [3.922, 7.015, 0.772], [2.647, 6.033, 2.976], [9.726, 9.374, 3.6], [9.503, 9.863, 0.263], [5.982, 6.576, 5.434], [9.963, 8.205, 6.317], [5.444, 4.398, 6.53], [9.023, 0.307, 5.758], [0.829, 4.809, 1.445], [1.911, 9.988, 6.68], [6.706, 6.974, 0.943], [2.245, 8.791, 4.322], [2.341, 1.059, 9.078], [7.762, 7.146, 3.354], [3.179, 6.177, 9.063], [6.088, 1.811, 6.016], [1.386, 9.291, 9.37], [8.987, 6.12, 8.491], [4.027, 3.374, 4.477], [0.018, 6.922, 2.652], [4.609, 4.466, 10.36], [2.847, 6.075, 6.389], [6.339, 1.766, 3.029], [1.488, 7.181, 0.284], [7.368, 8.914, 6.247], [6.914, 3.956, 1.499], [10.45, 2.632, 9.171], [7.255, 4.251, 4.285], [8.063, 3.811, 6.747], [4.799, 8.27, 2.962], [0.43, 2.071, 1.085], [6.454, 0.014, 8.22], [1.123, 0.739, 4.335], [1.786, 4.163, 9.844], [7.665, 8.512, 9.038]], "Sc": [[7.251, 0.985, 4.551], [6.137, 8.39, 4.567], [5.122, 3.25, 2.586]], "Y": [[10.324, 8.052, 9.552], [2.365, 8.157, 2.31], [4.162, 5.568, 4.735], [9.512, 3.915, 5.018], [1.878, 2.345, 2.922], [0.346, 0.583, 9.78], [3.478, 2.546, 10.007], [8.777, 2.72, 1.927], [8.201, 8.818, 1.79], [1.664, 7.919, 6.228], [5.215, 10.619, 1.961]]}}, "structure_relaxed_by_dft": {"cubic_cell_side_angstrom": 10.643, "positions_angstrom": {"Al": [[9.906, 6.298, 6.932], [4.45, 2.793, 6.164], [8.906, 9.587, 6.808], [7.264, 5.311, 2.83], [0.989, 5.519, 3.392], [2.986, 0.087, 7.784], [0.341, 3.516, 0.029], [9.914, 5.741, 1.33], [10.092, 0.311, 4.372], [5.241, 6.963, 1.853], [6.486, 1.702, 7.681], [6.983, 5.088, 5.825]], "Hf": [[1.846, 5.028, 7.839], [4.884, 5.031, 8.418], [2.743, 5.345, 0.647], [8.974, 3.887, 8.491], [7.403, 6.66, 9.732], [6.509, 2.961, 10.399], [2.981, 10.534, 4.946], [5.822, 8.809, 7.544], [9.507, 7.46, 4.325], [7.85, 10.554, 9.76], [3.007, 8.286, 9.924]], "O": [[3.325, 3.689, 7.604], [3.606, 1.201, 6.486], [5.714, 6.917, 8.453], [0.809, 3.875, 4.013], [9.058, 4.891, 2.687], [3.291, 9.544, 0.811], [5.306, 2.578, 8.68], [9.114, 7.027, 0.42], [5.081, 1.871, 0.701], [5.398, 5.479, 2.797], [10.551, 4.505, 7.108], [0.436, 6.307, 5.024], [6.908, 9.923, 3.438], [9.462, 10.197, 8.377], [0.728, 6.792, 7.929], [3.595, 0.8, 3.26], [3.994, 9.346, 8.423], [7.814, 2.104, 8.768], [8.641, 6.011, 5.672], [6.692, 9.756, 0.542], [7.84, 1.54, 0.448], [9.187, 1.797, 3.815], [6.951, 4.674, 9.22], [4.719, 9.254, 5.796], [3.198, 3.51, 1.598], [9.391, 4.347, 0.063], [3.917, 7.003, 0.761], [2.633, 6.013, 2.94], [9.709, 9.37, 3.607], [9.493, 9.845, 0.26], [5.957, 6.581, 5.454], [9.939, 8.19, 6.329], [5.425, 4.392, 6.513], [9.022, 0.326, 5.763], [0.813, 4.792, 1.444], [1.895, 9.993, 6.655], [6.7, 6.946, 0.944], [2.264, 8.752, 4.325], [2.357, 1.041, 9.07], [7.735, 7.134, 3.357], [3.169, 6.172, 9.034], [6.076, 1.812, 6.005], [1.393, 9.257, 9.302], [8.972, 6.104, 8.469], [4.001, 3.36, 4.475], [0.005, 6.915, 2.651], [4.594, 4.462, 10.34], [2.846, 6.051, 6.385], [6.361, 1.77, 3.019], [1.476, 7.17, 0.278], [7.355, 8.929, 6.205], [6.904, 3.96, 1.495], [10.433, 2.627, 9.154], [7.214, 4.25, 4.27], [8.03, 3.805, 6.734], [4.791, 8.261, 2.94], [0.448, 2.063, 1.082], [6.425, 0.008, 8.205], [1.138, 0.738, 4.327], [1.779, 4.166, 9.831], [7.653, 8.497, 8.987]], "Sc": [[7.246, 0.976, 4.547], [6.127, 8.378, 4.541], [5.12, 3.231, 2.609]], "Y": [[10.306, 8.028, 9.523], [2.355, 8.159, 2.298], [4.141, 5.558, 4.725], [9.479, 3.89, 5.007], [1.885, 2.348, 2.941], [0.357, 0.577, 9.759], [3.464, 2.539, 10.004], [8.767, 2.709, 1.919], [8.202, 8.798, 1.779], [1.679, 7.912, 6.246], [5.208, 10.587, 1.939]]}}, "run_times": ["melt and quench on the learned potential PET-MAD-S 1.6 (with VASP's single points, to correct its pressure), 6 runs (98 to 103 atoms): 7,911 to 9,289 s each on 4 vCPUs (AMD EPYC).", "r²SCAN+rVV10 relaxation in VASP, 6 runs (98 to 103 atoms): 396 to 869 s each on 16 vCPUs (AMD EPYC, Intel Xeon).", "r²SCAN response to a field in VASP, 4 runs (98 to 103 atoms): 1,201 to 2,262 s each on 16 vCPUs (AMD EPYC, Intel Xeon).", "r²SCAN+rVV10 force constants in VASP, 4 runs (98 to 103 atoms): 828 to 1,056 s each on 16 vCPUs (AMD EPYC).", "r²SCAN+rVV10 elastic constants in VASP, 6 runs (98 to 103 atoms): 950 to 3,260 s each on 16 vCPUs (AMD EPYC, Intel Xeon).", "HSE06 levels in VASP, 4 runs (98 to 103 atoms): 268 to 323 s each on 16 vCPUs (AMD EPYC).", "r²SCAN optical spectrum in VASP, 4 runs (98 to 103 atoms): 774 to 1,073 s each on 16 vCPUs (AMD EPYC)."]}